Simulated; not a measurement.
{"formula": "TlSrLaBr6", "space_group": "P-31c", "property": "refractive index and optical absorption", "method": {"name": "r²SCAN+rVV10 by independent particles, moved to HSE06's gap, without excitons, local fields, phonons or spin–orbit coupling", "program": "dft", "known_error": "In our tests on 54 crystals with direct gaps over 1.2 eV, it missed the refractive index measured below the gap by 3% on average, while Abbe numbers were about a quarter too high, and absorption near the edge was often only half the measured."}, "notes": ["If p, d or f levels of Tl form a band edge, spin–orbit coupling mixes them, which can brighten a weak or forbidden transition, though not one that parity forbids, and can shrink the spread between polarisations. r²SCAN+rVV10 misplaces the f levels of La, so the transitions from or to them are unreliable.", "The onsets share the error of HSE06's gap. In our tests on ten halides of Tl or Pb, HSE06 without spin–orbit coupling missed the measured gap by 0.3 eV on average, either way.", "In our tests on five halides of Tl or Pb, HSE06's gap with the coupling was 0.4 to 1.0 eV narrower than the measured one.", "The remaining notes are on the crystal's structure and ground state.", "Without spin–orbit coupling, the gap in r²SCAN+rVV10 of a halide of Tl or Pb is typically about 10% too narrow.", "With spin–orbit coupling a gap in r²SCAN+rVV10 is usually too narrow, so it needn't be nearer the real one than the gap without."], "caution": "Some of these results are doubtful; see the notes after them.", "structure": {"cell": {"a": 7.787, "c": 13.344}, "sites": [["Tl", "2b", 0, 0, 0], ["Sr", "2c", "1/3", "2/3", 0.25], ["La", "2d", "2/3", "1/3", 0.25], ["Br", "12i", 0.0089, 0.3677, 0.6257]], "relaxed_in": "r²SCAN+rVV10", "starting_structure": "a calculated one from the Alexandria database"}, "values": {"refractive_index_at_long_wavelengths": 1.81, "electronic_permittivity": 3.26, "refractive_index_at_589_nm": 1.85, "refractive_index_at_589_nm_by_polarisation": {"across c": 1.86, "along c": 1.83}, "birefringence_at_long_wavelengths": 0.028, "birefringence_at_589_nm": 0.03, "abbe_number": 28, "onset_of_direct_absorption_at_1_per_μm_eV": 4.97, "onset_above_band_gap_eV": 0.41, "onset_of_direct_absorption_at_10_per_μm_eV": 5.25, "direct_absorption_at_589_nm_per_μm": 0, "efficiency_of_an_ideal_solar_cell_0.5_μm_thick_by_direct_absorption_percent": 0.0}, "ground_state": {"method": "r²SCAN+rVV10", "program": "dft", "energy_above_hull_meV_per_atom": 88, "magnetic_order": "none"}, "notes_on_the_results": {"notes": ["Every transition is moved up by 1.00 eV, which makes the least direct gap 4.76 eV, as in HSE06. The band gap in HSE06 is 4.56 eV, and without phonons nothing is absorbed between the two.", "The transition across r²SCAN+rVV10's least direct gap, at Γ, is forbidden or nearly so: its Kane energy 2|p|²/m is under 0.01 eV. The first transition at that point whose mean Kane energy is 1 eV or more lies 1.16 eV higher.", "Some polarisation reaches 1 per μm at 4.88 eV, and at 5.01 eV all of them do, a spread of 0.13 eV. By axis, it is first reached at 5.01 eV across c and 4.88 eV along c.", "Up to 12 eV, the mean ε₂, smoothed by 0.1 eV, has 5 peaks, of which the lowest in energy and the most prominent are 2.7 at 5.8 eV, 5.2 at 6.7 eV, 3.9 at 8.5 eV and 3.6 at 9.6 eV.", "Spin–orbit coupling, which is left out, narrows the least direct gap by 0.36 eV, and may move the onsets by as much."]}, "run_times": {"this_property": ["HSE06 single point with band energies (18 atoms, 12 k-points, bands at 2 k-points): 16 s on 16 vCPUs (AMD EPYC).", "r²SCAN+rVV10 single point with independent-particle optics (18 atoms, 48 k-points, 227 bands, k·p interpolation between the k-points): 70 s on 4 vCPUs (AMD EPYC).", "r²SCAN+rVV10 single point with independent-particle optics (18 atoms, 48 k-points, 1 k-point for the optics, 88 empty bands): 29 s on 4 vCPUs (AMD EPYC).", "Together these used 11 vCPU-minutes."]}}